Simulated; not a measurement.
{"step": "Si–N + H₂ → Si–H + H–N", "site": "one of the stack's own Si–N bonds", "place": "1.6 Å into the amorphous SiO₂ from interface 1, the Si face, (0001), of 4H-SiC under nitrided SiO₂", "stack": "nitrided SiO₂ on the polar faces of 4H-SiC", "series": ["the reactions of one bond (at Si204–N187, one of the stack's own Si–N bonds) in a stack of nitrided SiO₂ on the polar faces of 4H-SiC, by the reagent", "the step X–Y + H₂ → X–H + H–Y (X and Y are the bond's own atoms), at the bonds of one interface in a stack of nitrided SiO₂ on the polar faces of 4H-SiC, at interface 1, the Si face, (0001), of 4H-SiC under nitrided SiO₂"], "model": "The clean cell has 283 atoms and is 11.1 × 11.1 Å in the plane. It repeats 15 Å of 4H-SiC and 12 Å of amorphous SiO₂, with no vacuum. In the plane the 4H-SiC has r²SCAN's lattice constant (a = 3.078 Å). The film is one small, fully bonded network of about 2.3 g/cm³, which stands in for the glass. It has five N atoms near interface 1, but its band edges and permittivity are taken as the pure oxide's. Interface 1 has six Si–O and five Si–N bonds to the film, with one C adatom on three Si. Interface 2 has three C–Si and three C–O bonds to the film, with eight threefold N atoms in place of C. The cell is one of 48 networks that were annealed by switching bonds under a model of springs, with three H atoms on chosen sorts of site. The learned potential PET-MAD relaxed the lowest, and r²SCAN chose among eight for a low energy, a clean gap, a small field in the channel and a usual density. The cell was aged until 47 anneals and pushes with PET-MAD proposed nothing that r²SCAN put 0.01 eV lower. r²SCAN then relaxed its atoms and its period. A real interface has many local structures, and this is only one.", "method": "Plane-wave PAW DFT in our DFT code, with waves that fade out about a cutoff of 510 eV and end at 561, the one k-point (¼, ¼, ¼) and 0.01 eV of Gaussian smearing. A model of springs sketched routes for this step, with its possible partners and the sides from which they meet. PET-MAD and another learned potential followed those, and proposed 2 routes. The meta-GGA r²SCAN took a single point at each one's top, and relaxed the ends of each, with all atoms free in a fixed lattice. It ran a climbing-image nudged elastic band of five inner images on 1 of them. The screened hybrid HSE06 then relaxed that route's ends and band again. The values in the double range-separated hybrid HISS are single points on HSE06's structures. The values in r²SCAN+rVV10 and the GGA RPBE are single points on r²SCAN's structures. The periodic images of each stage's fitted dipole are removed by this study's own model of layered dielectrics. Every functional's start, top and end were solved with a search for lower electronic states. This is one step at one site of one model, and another mechanism can be lower. The energies have no vibrations, tunnelling or temperature.", "known_errors": "Against 10 measured activation energies of H₂'s reaction with dangling bonds and of the H's loss, with zero-point terms, HSE06 was 0.35 eV off on average (16% of their size). That missed our marks, but beat predicting no change between like cases. The others' mean misses were: HISS 0.36 eV (17%), r²SCAN 0.39 eV (18%). At the Si and Ge of a channel, its barriers counted from H₂ in the gas were on average 0.33 eV too low (21%), and its energies to free an H atom 0.48 eV too high (18%). Some of the measured barriers count from H₂ dissolved in the oxide, which could move that first error by 0.1 eV (6%) either way. Those are all in Si, SiGe, SiC or SiO₂, and no other material's, passivant's or step's energy was checked. In 162 cases drawn at random, a wider search from another seed found a top over 0.1 eV lower in r²SCAN for 11, by up to 1.05 eV (65% of its barrier). In 124 cases, VASP's r²SCAN barrier on the same structures differed by 0.01 eV on average (0.9%).", "notes": ["In HSE06 and r²SCAN an atom over 5 Å away moves by over 0.4 Å between the ends, so the energies may include a change in the stack itself."], "conventions": "The reaction energy is the end's less the start's. Each is this route's own local minimum, with the reactants or the products side by side, and their lowest form can lie well under it. Atoms keep their numbers in the clean stack, but for added ones and the site's own H, which follow those, and z runs across the layers. Each near atom is given in one periodic image, so a bond may cross the cell's edge. An IAO charge is an atom's charge in our DFT code's intrinsic atomic orbitals.", "bonds_in_HSE06": {"broken": ["N187–Si204", "H284–H285"], "formed": ["N187–H285", "Si204–H284"]}, "barrier_eV": {"HSE06": 2.24, "HISS": 2.34, "r²SCAN": 2.23, "r²SCAN+rVV10": 2.22, "RPBE": 2.4}, "reverse_barrier_eV": {"HSE06": 1.4, "HISS": 1.56, "r²SCAN": 1.34, "r²SCAN+rVV10": 1.33, "RPBE": 1.29}, "reaction_energy_eV": {"HSE06": 0.84, "HISS": 0.78, "r²SCAN": 0.89, "r²SCAN+rVV10": 0.89, "RPBE": 1.11}, "eV over the neutral site alone and H₂ in the gas": {"start": {"HSE06": 0.05, "HISS": 0.03, "r²SCAN": 0.01, "r²SCAN+rVV10": -0.09, "RPBE": 0.17}, "top": {"HSE06": 2.29, "HISS": 2.37, "r²SCAN": 2.23, "r²SCAN+rVV10": 2.13, "RPBE": 2.57}, "end": {"HSE06": 0.89, "HISS": 0.81, "r²SCAN": 0.9, "r²SCAN+rVV10": 0.8, "RPBE": 1.28}}, "agreement_of_the_functionals": {"spread_of_the_barrier": "0.18 eV, or 8% of HSE06's barrier", "all_give_the_reaction_energy_one_sign": true}, "paths": {"HSE06": {"distance_along_it_angstrom": [0.0, 1.12, 2.32, 3.51, 4.91, 6.08, 7.47], "uncorrected_energy_eV": [0.0, 0.02, 0.05, 0.19, 0.81, 2.24, 0.84], "lengths_angstrom": {"N187–Si204": [1.74, 1.74, 1.74, 1.75, 1.79, 2.01, 2.66], "N187–H285": [4.96, 4.31, 3.83, 2.98, 2.17, 1.36, 1.02], "Si204–H284": [5.7, 4.9, 3.89, 3.26, 2.45, 1.7, 1.46], "H284–H285": [0.74, 0.74, 0.74, 0.74, 0.74, 0.96, 1.71]}}, "r²SCAN": {"distance_along_it_angstrom": [0.0, 1.27, 1.92, 3.33, 4.71, 6.01, 7.42], "uncorrected_energy_eV": [0.0, 0.02, 0.01, 0.13, 0.68, 2.23, 0.89], "lengths_angstrom": {"N187–Si204": [1.74, 1.74, 1.74, 1.75, 1.79, 2.02, 2.67], "N187–H285": [4.81, 4.56, 3.98, 2.97, 2.23, 1.37, 1.02], "Si204–H284": [5.49, 4.38, 4.2, 3.36, 2.55, 1.7, 1.46], "H284–H285": [0.74, 0.74, 0.74, 0.74, 0.74, 0.97, 1.72]}}}, "hydrogen's_vibrations_in_r²SCAN": {"moving_atoms_with_all_others_held": ["H284", "H285"], "harmonic_modes_per_cm": {"start": [120, 170, 198, 247, 290, 4419], "top": ["1157i", 535, 1119, 1267, 1674, 2043], "end": [720, 808, 1123, 1141, 2256, 3329], "H₂ in the gas": [4437]}, "zero_point_energy_to_add_eV": {"barrier": {"H": 0.074, "D": 0.052}, "top_over_H₂_in_the_gas": {"H": 0.14, "D": 0.1}, "reverse_barrier": {"H": -0.17, "D": -0.12}, "reaction_energy": {"H": 0.244, "D": 0.173}}}, "rates": {"about": "Estimates as (kT/h) exp(−barrier/kT), with any zero-point term above, and with no entropy or tunnelling. They are for atoms that already lie as at that end, so the supply of a reactant isn't in them. A barrier under 0.15 eV has none, nor has a path with no top between its ends, or an end that is held or that lies over a dip. The isotope ratio is from the harmonic partition functions of the modes above. An error of 0.1 eV is a factor of 18 at 125 °C, and of 6 at 400 °C.", "forward at 125 °C": {"log10_per_second": {"HSE06": -16.4, "HISS": -17.6, "r²SCAN": -16.2, "r²SCAN+rVV10": -16.1, "RPBE": -18.4}, "spread_in_decades": 2.3, "rate_over_that_with_D_for_every_moving_H": 1.5}, "forward at 400 °C": {"log10_per_second": {"HSE06": -4.2, "HISS": -4.9, "r²SCAN": -4.1, "r²SCAN+rVV10": -4.0, "RPBE": -5.4}, "spread_in_decades": 1.4, "rate_over_that_with_D_for_every_moving_H": 1.8}, "reverse at 125 °C": {"log10_per_second": {"HSE06": -2.7, "HISS": -4.7, "r²SCAN": -1.9, "r²SCAN+rVV10": -1.8, "RPBE": -1.3}, "spread_in_decades": 3.4, "rate_over_that_with_D_for_every_moving_H": 4.4}, "reverse at 400 °C": {"log10_per_second": {"HSE06": 3.9, "HISS": 2.7, "r²SCAN": 4.4, "r²SCAN+rVV10": 4.5, "RPBE": 4.8}, "spread_in_decades": 2.1, "rate_over_that_with_D_for_every_moving_H": 2.5}}, "electrons_in_HSE06": {"gap of 4H-SiC, eV": 3.13, "start": {"iao_charges": {"H284": 0.0, "H285": 0.0, "N187": -1.12, "Si204": 1.74}}, "top": {"iao_charges": {"H284": -0.14, "H285": 0.21, "N187": -1.08, "Si204": 1.67}}, "end": {"iao_charges": {"H284": -0.21, "H285": 0.3, "N187": -1.03, "Si204": 1.56}}}, "ends_in_HSE06": {"start": [{"atom": "H284", "bonds_angstrom": {"H285": 0.743}}, {"atom": "H285", "bonds_angstrom": {"H284": 0.743}}, {"atom": "N187", "bonds_angstrom": {"Si204": 1.739, "Si220": 1.752, "Si170": 1.762}, "bond_angles_degrees": [108.9, 122.4, 124.1]}, {"atom": "Si204", "bonds_angstrom": {"O261": 1.628, "O241": 1.638, "O254": 1.651, "N187": 1.739}, "bond_angles_degrees": [101.0, 104.0, 105.8, 105.9, 119.0, 122.1]}], "end": [{"atom": "H284", "bonds_angstrom": {"Si204": 1.462}}, {"atom": "H285", "bonds_angstrom": {"N187": 1.017}}, {"atom": "N187", "bonds_angstrom": {"H285": 1.017, "Si170": 1.719, "Si220": 1.723}, "bond_angles_degrees": [106.8, 107.6, 117.2]}, {"atom": "Si204", "bonds_angstrom": {"H284": 1.462, "O261": 1.633, "O254": 1.643, "O241": 1.648}, "bond_angles_degrees": [99.0, 105.0, 107.6, 110.2, 115.5, 117.3]}]}, "near_atoms_in_HSE06_angstrom": {"start": {"H285": [3.44, -0.17, 1.43], "H284": [3.81, -0.55, 1.96], "N187": [-1.02, -0.3, -0.73], "Si204": [-1.38, 1.08, 0.25], "Si220": [-1.34, -1.94, -0.19], "O268": [1.99, -1.22, -0.92], "O232": [1.57, 2.05, -0.95], "Si170": [-0.97, -0.28, -2.49], "O254": [-2.46, 0.52, 1.36], "O261": [-0.26, 1.77, 1.22], "O225": [-1.49, -1.89, 1.42], "O241": [-1.85, 2.26, -0.79], "Si199": [1.52, -2.66, -0.29], "N188": [-0.1, -3.0, -0.8], "O266": [1.5, -2.55, 1.29], "Si207": [-2.39, -0.83, 2.28], "C158": [-0.49, 1.42, -3.09], "Si175": [2.01, -1.05, -2.56], "C157": [0.29, -1.52, -3.17], "O237": [-2.76, -2.44, -0.86], "Si210": [2.6, 2.92, -0.06], "Si193": [0.5, 2.93, 2.04], "Si173": [-1.84, 2.55, -2.42], "O226": [1.84, 3.35, 1.27], "C154": [-2.71, -0.8, -3.11], "O282": [3.97, 2.05, 0.2], "O240": [2.54, 0.47, 4.4], "H182": [5.42, -0.14, -0.22], "O256": [5.01, -2.77, 2.34]}, "top, those over 0.1 Å from the start": {"H285": [0.0, 0.0, 0.0], "H284": [0.29, 0.54, 0.74], "N187": [-1.04, -0.4, -0.78], "Si204": [-1.24, 1.2, 0.42], "Si220": [-1.39, -2.03, -0.23], "O254": [-2.33, 0.48, 1.41], "O261": [-0.67, 2.35, 1.46], "O241": [-1.73, 2.19, -0.79], "Si193": [0.47, 3.23, 2.14], "O240": [2.52, 0.64, 4.41]}, "end, those over 0.1 Å from the start": {"H285": [-0.12, -0.31, -0.53], "H284": [0.06, 0.93, 0.64], "N187": [-1.04, -0.57, -0.88], "Si204": [-1.25, 1.57, 0.68], "Si220": [-1.41, -2.12, -0.24], "O268": [1.9, -1.3, -0.96], "Si170": [-1.01, -0.41, -2.6], "O254": [-2.33, 0.59, 1.46], "O261": [-0.92, 2.76, 1.75], "O241": [-1.75, 2.28, -0.72], "Si199": [1.47, -2.75, -0.31], "N188": [-0.13, -3.17, -0.81], "C157": [0.28, -1.63, -3.24], "O237": [-2.83, -2.58, -0.89], "Si193": [0.47, 3.42, 2.23], "O226": [1.71, 3.26, 1.23], "C154": [-2.75, -0.89, -3.15], "O240": [2.53, 0.74, 4.44]}}, "run_times": ["r²SCAN relaxation in our DFT code (283 atoms): 42 s on 16 vCPUs (AMD EPYC).", "r²SCAN single point with a search for lower states in our DFT code, 4 runs (283 to 285 atoms): 96 to 182 s each on 16 vCPUs (AMD EPYC, Intel Xeon 6975P-C).", "sketches of the reaction's routes from a model of springs: 4 s on 2 vCPUs (AMD EPYC).", "searches for saddles and their ends with a learned potential, and not DFT (285 atoms): 31 s on one shared H100.", "r²SCAN single point in our DFT code, 2 runs (285 atoms): 39 to 134 s each on 16 vCPUs (AMD EPYC, Intel Xeon).", "r²SCAN relaxation of a reaction's end in our DFT code, 4 runs (285 atoms): 66 to 127 s each on 16 vCPUs (AMD EPYC, Intel Xeon 6975P-C).", "search of the reaction's routes with the learned potential PET-MAD (285 atoms): 809 s on 16 vCPUs (Intel Xeon).", "r²SCAN elastic band in our DFT code (285 atoms): 776 s on 16 vCPUs (AMD EPYC).", "HSE06 relaxation in our DFT code (283 atoms): 272 s on 16 vCPUs (AMD EPYC).", "HSE06 single point with a search for lower states in our DFT code (283 atoms): 34 s on one H100.", "HSE06 relaxation of a reaction's end in our DFT code, 2 runs (285 atoms): 564 to 665 s each on 16 vCPUs (Intel Xeon, Intel Xeon Platinum 8259CL).", "HSE06 elastic band in our DFT code (285 atoms): 2,422 s on 32 vCPUs (AMD EPYC).", "HSE06 single point with a search for lower states in our DFT code, 3 runs (285 atoms): 508 to 549 s each on 32 vCPUs (AMD EPYC).", "HISS single point with a search for lower states in our DFT code, 3 runs (285 atoms): 504 to 917 s each on 32 vCPUs (AMD EPYC, Intel Xeon).", "HISS single point with a search for lower states in our DFT code (283 atoms): 56 s on one H200.", "RPBE single point with a search for lower states in our DFT code, 4 runs (283 to 285 atoms): 94 to 150 s each on 16 vCPUs (AMD EPYC, AMD EPYC 9755, Intel Xeon).", "r²SCAN+rVV10 single point with a search for lower states in our DFT code, 4 runs (283 to 285 atoms): 106 to 215 s each on 16 vCPUs (AMD EPYC, Intel Xeon 6975P-C).", "r²SCAN displacements of hydrogen in our DFT code, 3 runs (285 atoms): 195 to 586 s each on 16 vCPUs (AMD EPYC, Intel Xeon)."]}